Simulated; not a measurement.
{"material": "monolayer SnS on AuAl₂(111)", "family": "contacts to monolayer semiconductors", "design": {"channel": "SnS", "contact": "AuAl2", "face": null}, "system": "monolayer SnS on AuAl₂(111)", "channel": "SnS", "contact": "AuAl₂", "contact_structure": "fluorite", "contact_face": "(111)", "method": "One unstrained sheet on a slab of the contact, relaxed in r²SCAN+rVV10 by our DFT code, with 0.1 eV of Gaussian smearing, from a structure that the learned potential PET-MAD had chosen and relaxed. The Fermi level and the electrostatic potential are from r²SCAN+rVV10 single points in our DFT code. The work of separation is from r²SCAN+rVV10 single points on the whole and its two parts, in our DFT code. The free sheet's HSE06 band edges, from our DFT code, with corrections for spin–orbit coupling and the k-mesh from r²SCAN+rVV10 in VASP 6.6.1 (our patched build), are placed by the electrostatic potential at the sheet's innermost atoms. The values are the cells' weighted mean. The sheet can shift the work function even of this contact's underside, so that is taken from a single point on each bare slab, with the contact's atoms left in place, in r²SCAN+rVV10 in our DFT code. The change in the vacuum level is counted from that bare underside too, so it includes any change that the sheet makes by moving the contact's top atoms.", "check_against_measurements": {"summary": "Against published spectra of 18 monolayers on clean conductors (such as those of Bruix et al.), hole barriers were 0.20 eV off (root mean square, and 0.64 at worst), and the change from one channel to another 0.13 eV off, while three monolayer transistors' electron barriers (Xing et al. and Liu et al.) were 0.16 to 0.63 eV under the calculated ones. The change from one contact to another is much less sure: in those spectra it was 0.23 eV off, no better than predicting no change (0.20), and in devices, mostly of thicker flakes that were calculated as one sheet, it was 0.34 eV off against 0.42, a gain that rests on one laboratory's series, with only 5 of 14 large calculated changes measured at half their size or more. One more measured contact gave no result, as its relaxation didn't settle. A later comparison, with one spectrum each of MoSSe, WSSe, PtTe₂, phosphorene, arsenene and PbI₂ (such as that of Sakano et al.), was worse: their hole barriers were 0.38 eV off (0.73 for phosphorene), and a change of channel 0.41 eV, against 0.73 for predicting none. Beyond those, only the dichalcogenides of Mo and W, PtSe₂, InSe and GaSe were compared. The other properties, the metallic compounds and most of the other contacts weren't.", "properties": {"electron barrier": {"bar": "missed, with an error of 0.23 eV in a change of contact in spectra, against 0.20 for predicting no change, though it met the bar in devices and, over all the spectra, for a change of channel", "least_change_taken_as_resolved": "0.45 eV"}, "hole barrier": {"bar": "missed, with an error of 0.23 eV in a change of contact in spectra, against 0.20 for predicting no change, though it met the bar in devices and, over all the spectra, for a change of channel", "least_change_taken_as_resolved": "0.45 eV"}}, "failed": {"a barrier's change between two contacts, against spectra": "an error in a change of 0.23 eV, against a bar of 0.40 and 0.20 for predicting no change, though it beat that against devices"}}, "limits": "This is an ideal, clean and static contact to an undoped sheet, unlike a metal that is evaporated straight onto one. The free sheet's edges are moved rigidly, which leaves out the contact's screening of the gap and the mixing of their states. Barriers read from transistors can be far lower. Only pure Fe, Co and Ni have spin, and no charge density wave is looked for, though a contact's free top layer can relax into one. A thin slab's work function and the change in its vacuum level swing with its thickness, and the sheet can settle differently on each slab. Here the two slabs' changes are 0.04 eV apart (1.0% of the work function).", "caution": "Some of these results are doubtful; see the notes after them.", "definitions": "The electron barrier is the sheet's conduction edge less the Fermi level, and the hole barrier the Fermi level less its valence edge. The spacing is between the two facing planes of atoms. Each element of the sheet's lower face counts as a plane of its own, and the spacing is to the mean height of whichever lies lower. The work of separation parts the two without letting either relax.", "free_sheet": {"structure": "puckered", "lattice_A": [3.959, 4.351], "ionisation_energy_eV": 5.134, "electron_affinity_eV": 2.996}, "values": {"electron_barrier_eV": 0.841, "hole_barrier_eV": 1.297, "work_function_of_slab_underside_eV": 4.348, "vacuum_level_change_on_adding_sheet_eV": -0.382, "rigid_work_of_separation_J_per_m2": 1.213, "spacing_between_outer_planes_A": 2.417}, "cells": [{"contact_thickness": "9 planes", "contact_strains": [0.036, -0.0141], "area_A2": 206.71, "weight": 0.5, "values": {"electron_barrier_eV": 0.799, "hole_barrier_eV": 1.339, "work_function_of_slab_underside_eV": 4.27, "vacuum_level_change_on_adding_sheet_eV": -0.36, "rigid_work_of_separation_J_per_m2": 1.273, "spacing_between_outer_planes_A": 2.41}, "largest_force_eV_per_A": 0.032, "structure_from_learned_potential": {"cell_A": [[7.919, 13.052, 0.0], [-7.919, 13.052, 0.0], [0.0, 0.0, 27.935]], "symbols": ["Sn", "Sn", "S", "S", "Sn", "Sn", "S", "S", "Sn", "Sn", "S", "S", "Sn", "Sn", "S", "S", "Sn", "Sn", "S", "S", "Sn", "Sn", "S", "S", "Sn", "Sn", "S", "S", "Sn", "Sn", "S", "S", "Sn", "Sn", "S", "S", "Sn", "Sn", "S", "S", "Sn", "Sn", "S", "S", "Sn", "Sn", "S", "S", "Al", "Al", "Al", "Al", "Al", "Al", "Al", "Al", "Al", "Al", "Al", "Al", "Al", "Au", "Au", "Au", "Au", "Au", "Au", "Au", "Au", "Au", "Au", "Au", "Au", "Au", "Al", "Al", "Al", "Al", "Al", "Al", "Al", "Al", "Al", "Al", "Al", "Al", "Al", "Al", "Al", "Al", "Al", "Al", "Al", "Al", "Al", "Al", "Al", "Al", "Al", "Al", "Au", "Au", "Au", "Au", "Au", "Au", "Au", "Au", "Au", "Au", "Au", "Au", "Au", "Al", "Al", "Al", "Al", "Al", "Al", "Al", "Al", "Al", "Al", "Al", "Al", "Al", "Al", "Al", "Al", "Al", "Al", "Al", "Al", "Al", "Al", "Al", "Al", "Al", "Al", "Au", "Au", "Au", "Au", "Au", "Au", "Au", "Au", "Au", "Au", "Au", "Au", "Au", "Al", "Al", "Al", "Al", "Al", "Al", "Al", "Al", "Al", "Al", "Al", "Al", "Al"], "positions_A": [[-3.598, 25.742, 17.989], [-1.497, 27.732, 20.809], [-3.5, 26.04, 20.54], [-1.498, 27.942, 18.231], [-3.682, 29.744, 17.713], [-1.633, 32.322, 20.329], [-3.484, 30.387, 20.142], [-1.742, 32.764, 17.637], [-4.103, 34.011, 17.487], [-1.623, 36.472, 20.519], [-3.531, 34.738, 20.29], [-1.571, 37.092, 17.704], [0.252, 16.606, 17.686], [2.226, 18.967, 20.302], [0.355, 17.119, 20.23], [2.336, 18.601, 17.604], [0.06, 20.975, 17.131], [2.325, 23.222, 20.401], [0.383, 21.486, 19.983], [2.471, 23.929, 17.695], [0.377, 25.699, 17.816], [2.375, 27.585, 20.858], [0.419, 25.879, 20.387], [2.23, 27.937, 18.304], [0.377, 29.66, 17.735], [2.373, 32.531, 20.074], [0.366, 30.625, 20.026], [2.264, 32.95, 17.416], [0.297, 34.695, 17.553], [2.394, 36.405, 20.774], [0.337, 34.728, 20.387], [2.36, 36.929, 18.229], [0.589, 38.875, 17.752], [2.357, 40.831, 20.935], [0.39, 39.138, 20.59], [2.504, 41.022, 18.335], [4.402, 25.776, 17.646], [6.255, 27.658, 20.905], [4.284, 25.88, 20.295], [6.167, 28.029, 18.347], [4.226, 29.654, 17.664], [6.192, 32.026, 20.253], [4.117, 30.46, 20.126], [6.429, 31.834, 17.58], [4.851, 34.998, 17.366], [6.435, 36.214, 20.807], [4.39, 34.664, 20.302], [6.272, 37.063, 18.298], [-0.054, 0.045, 15.128], [1.17, 4.061, 15.112], [2.434, 7.962, 15.267], [-1.81, 7.011, 15.255], [3.626, 12.121, 15.25], [-0.786, 11.032, 15.313], [-5.013, 10.193, 15.362], [4.845, 16.146, 15.083], [0.576, 15.173, 15.183], [-3.704, 14.063, 15.151], [1.837, 19.117, 15.274], [-2.407, 18.151, 15.345], [-1.254, 22.147, 15.016], [-1.228, 4.71, 14.413], [0.021, 8.71, 14.577], [1.148, 12.716, 14.674], [-3.116, 11.692, 14.439], [2.429, 16.766, 14.431], [-1.853, 15.754, 14.54], [-6.104, 14.736, 14.506], [-4.243, 7.786, 14.601], [-0.55, 19.762, 14.416], [3.093, 5.655, 14.45], [0.55, 23.794, 14.439], [4.206, 9.72, 14.591], [5.452, 13.764, 14.483], [-0.597, 2.338, 13.663], [0.646, 6.38, 13.672], [1.811, 10.386, 13.716], [-2.394, 9.35, 13.682], [3.002, 14.356, 13.689], [-1.227, 13.369, 13.705], [-5.508, 12.378, 13.66], [4.259, 18.478, 13.678], [-0.009, 17.398, 13.656], [-4.233, 16.361, 13.664], [1.302, 21.45, 13.66], [-3.026, 20.398, 13.668], [6.027, 11.401, 13.664], [0.609, 23.761, 11.892], [-6.091, 14.725, 11.892], [3.046, 5.689, 11.892], [-1.218, 4.685, 11.892], [4.264, 9.705, 11.892], [0.0, 8.701, 11.892], [-4.264, 7.697, 11.892], [5.482, 13.721, 11.892], [1.218, 12.717, 11.892], [-3.046, 11.713, 11.892], [2.436, 16.733, 11.892], [-1.827, 15.729, 11.892], [-0.609, 19.745, 11.892], [-0.609, 2.343, 11.07], [0.609, 6.359, 11.07], [1.827, 10.375, 11.07], [-2.436, 9.371, 11.07], [3.046, 14.39, 11.07], [-1.218, 13.387, 11.07], [-5.482, 12.383, 11.07], [4.264, 18.406, 11.07], [0.0, 17.402, 11.07], [-4.264, 16.398, 11.07], [1.218, 21.418, 11.07], [-3.046, 20.414, 11.07], [6.091, 11.379, 11.07], [0.0, 0.0, 10.192], [1.218, 4.016, 10.192], [2.436, 8.032, 10.192], [-1.827, 7.028, 10.192], [3.655, 12.048, 10.192], [-0.609, 11.044, 10.192], [-4.873, 10.04, 10.192], [4.873, 16.064, 10.192], [0.609, 15.06, 10.192], [-3.655, 14.056, 10.192], [1.827, 19.076, 10.192], [-2.436, 18.072, 10.192], [-1.218, 22.088, 10.192], [1.218, 21.418, 8.475], [-5.482, 12.383, 8.475], [-4.264, 16.398, 8.475], [-0.609, 2.343, 8.475], [-3.046, 20.414, 8.475], [0.609, 6.359, 8.475], [4.264, 18.406, 8.475], [6.091, 11.379, 8.475], [1.827, 10.375, 8.475], [-2.436, 9.371, 8.475], [3.046, 14.39, 8.475], [-1.218, 13.387, 8.475], [0.0, 17.402, 8.475], [0.0, 0.0, 7.572], [1.218, 4.016, 7.572], [2.436, 8.032, 7.572], [-1.827, 7.028, 7.572], [3.655, 12.048, 7.572], [-0.609, 11.044, 7.572], [-4.873, 10.04, 7.572], [4.873, 16.064, 7.572], [0.609, 15.06, 7.572], [-3.655, 14.056, 7.572], [1.827, 19.076, 7.572], [-2.436, 18.072, 7.572], [-1.218, 22.088, 7.572], [0.609, 23.761, 7.0], [-6.091, 14.725, 7.0], [3.046, 5.689, 7.0], [-1.218, 4.685, 7.0], [4.264, 9.705, 7.0], [0.0, 8.701, 7.0], [-4.264, 7.697, 7.0], [5.482, 13.721, 7.0], [1.218, 12.717, 7.0], [-3.046, 11.713, 7.0], [2.436, 16.733, 7.0], [-1.827, 15.729, 7.0], [-0.609, 19.745, 7.0]]}, "structure_after_dft": {"cell_A": [[7.919, 13.052, 0.0], [-7.919, 13.052, 0.0], [0.0, 0.0, 27.935]], "symbols": ["Sn", "Sn", "S", "S", "Sn", "Sn", "S", "S", "Sn", "Sn", "S", "S", "Sn", "Sn", "S", "S", "Sn", "Sn", "S", "S", "Sn", "Sn", "S", "S", "Sn", "Sn", "S", "S", "Sn", "Sn", "S", "S", "Sn", "Sn", "S", "S", "Sn", "Sn", "S", "S", "Sn", "Sn", "S", "S", "Sn", "Sn", "S", "S", "Al", "Al", "Al", "Al", "Al", "Al", "Al", "Al", "Al", "Al", "Al", "Al", "Al", "Au", "Au", "Au", "Au", "Au", "Au", "Au", "Au", "Au", "Au", "Au", "Au", "Au", "Al", "Al", "Al", "Al", "Al", "Al", "Al", "Al", "Al", "Al", "Al", "Al", "Al", "Al", "Al", "Al", "Al", "Al", "Al", "Al", "Al", "Al", "Al", "Al", "Al", "Al", "Au", "Au", "Au", "Au", "Au", "Au", "Au", "Au", "Au", "Au", "Au", "Au", "Au", "Al", "Al", "Al", "Al", "Al", "Al", "Al", "Al", "Al", "Al", "Al", "Al", "Al", "Al", "Al", "Al", "Al", "Al", "Al", "Al", "Al", "Al", "Al", "Al", "Al", "Al", "Au", "Au", "Au", "Au", "Au", "Au", "Au", "Au", "Au", "Au", "Au", "Au", "Au", "Al", "Al", "Al", "Al", "Al", "Al", "Al", "Al", "Al", "Al", "Al", "Al", "Al"], "positions_A": [[-3.753, 25.635, 17.943], [-1.579, 27.686, 20.757], [-3.584, 25.994, 20.503], [-1.548, 27.932, 18.185], [-3.723, 29.758, 17.666], [-1.672, 32.294, 20.342], [-3.584, 30.394, 20.107], [-1.788, 32.69, 17.619], [-4.144, 33.998, 17.447], [-1.7, 36.462, 20.482], [-3.595, 34.712, 20.173], [-1.593, 37.126, 17.677], [0.127, 16.565, 17.581], [2.154, 18.946, 20.253], [0.248, 17.155, 20.142], [2.308, 18.623, 17.55], [0.441, 21.468, 16.96], [2.266, 23.231, 20.317], [0.324, 21.536, 19.749], [2.494, 24.007, 17.671], [0.317, 25.753, 17.812], [2.268, 27.56, 20.865], [0.323, 25.82, 20.408], [2.116, 27.873, 18.333], [0.328, 29.652, 17.708], [2.348, 32.501, 20.145], [0.316, 30.607, 19.998], [2.188, 32.997, 17.489], [0.218, 34.651, 17.576], [2.3, 36.388, 20.821], [0.216, 34.718, 20.366], [2.214, 36.94, 18.28], [0.486, 38.9, 17.84], [2.334, 40.833, 20.869], [0.314, 39.152, 20.545], [2.495, 41.0, 18.296], [4.381, 25.862, 17.675], [6.197, 27.71, 20.907], [4.244, 25.912, 20.323], [6.092, 28.025, 18.365], [4.129, 29.68, 17.573], [6.143, 32.029, 20.03], [4.073, 30.47, 20.082], [6.322, 31.609, 17.376], [5.037, 34.84, 17.296], [6.334, 36.206, 20.748], [4.242, 34.682, 20.393], [6.161, 37.045, 18.273], [-0.058, 0.024, 15.085], [1.184, 4.054, 15.099], [2.432, 7.952, 15.328], [-1.818, 6.997, 15.258], [3.612, 12.095, 15.204], [-0.788, 11.043, 15.306], [-5.013, 10.186, 15.349], [4.836, 16.141, 15.032], [0.562, 15.141, 15.13], [-3.717, 14.072, 15.162], [1.82, 19.12, 15.247], [-2.396, 18.15, 15.184], [-1.285, 22.148, 14.961], [-1.223, 4.713, 14.384], [0.007, 8.709, 14.57], [1.139, 12.705, 14.59], [-3.124, 11.698, 14.41], [2.411, 16.776, 14.394], [-1.863, 15.738, 14.467], [-6.119, 14.729, 14.461], [-4.23, 7.785, 14.541], [-0.552, 19.786, 14.375], [3.085, 5.663, 14.419], [0.551, 23.765, 14.417], [4.181, 9.703, 14.573], [5.437, 13.757, 14.441], [-0.6, 2.335, 13.712], [0.65, 6.381, 13.719], [1.804, 10.357, 13.76], [-2.377, 9.353, 13.724], [2.987, 14.36, 13.749], [-1.241, 13.352, 13.735], [-5.517, 12.371, 13.698], [4.257, 18.476, 13.717], [-0.008, 17.404, 13.689], [-4.252, 16.359, 13.713], [1.324, 21.44, 13.679], [-3.051, 20.404, 13.684], [6.015, 11.397, 13.694], [0.609, 23.761, 11.868], [-6.091, 14.725, 11.868], [3.046, 5.689, 11.868], [-1.218, 4.685, 11.868], [4.264, 9.705, 11.868], [0.0, 8.701, 11.868], [-4.264, 7.697, 11.868], [5.482, 13.721, 11.868], [1.218, 12.717, 11.868], [-3.046, 11.713, 11.868], [2.436, 16.733, 11.868], [-1.827, 15.729, 11.868], [-0.609, 19.745, 11.868], [-0.609, 2.343, 11.1], [0.609, 6.359, 11.1], [1.827, 10.375, 11.1], [-2.436, 9.371, 11.1], [3.046, 14.39, 11.1], [-1.218, 13.387, 11.1], [-5.482, 12.383, 11.1], [4.264, 18.406, 11.1], [0.0, 17.402, 11.1], [-4.264, 16.398, 11.1], [1.218, 21.418, 11.1], [-3.046, 20.414, 11.1], [6.091, 11.379, 11.1], [0.0, 0.0, 10.256], [1.218, 4.016, 10.256], [2.436, 8.032, 10.256], [-1.827, 7.028, 10.256], [3.655, 12.048, 10.256], [-0.609, 11.044, 10.256], [-4.873, 10.04, 10.256], [4.873, 16.064, 10.256], [0.609, 15.06, 10.256], [-3.655, 14.056, 10.256], [1.827, 19.076, 10.256], [-2.436, 18.072, 10.256], [-1.218, 22.088, 10.256], [1.218, 21.418, 8.462], [-5.482, 12.383, 8.462], [-4.264, 16.398, 8.462], [-0.609, 2.343, 8.462], [-3.046, 20.414, 8.462], [0.609, 6.359, 8.462], [4.264, 18.406, 8.462], [6.091, 11.379, 8.462], [1.827, 10.375, 8.462], [-2.436, 9.371, 8.462], [3.046, 14.39, 8.462], [-1.218, 13.387, 8.462], [0.0, 17.402, 8.462], [0.0, 0.0, 7.679], [1.218, 4.016, 7.679], [2.436, 8.032, 7.679], [-1.827, 7.028, 7.679], [3.655, 12.048, 7.679], [-0.609, 11.044, 7.679], [-4.873, 10.04, 7.679], [4.873, 16.064, 7.679], [0.609, 15.06, 7.679], [-3.655, 14.056, 7.679], [1.827, 19.076, 7.679], [-2.436, 18.072, 7.679], [-1.218, 22.088, 7.679], [0.609, 23.761, 7.02], [-6.091, 14.725, 7.02], [3.046, 5.689, 7.02], [-1.218, 4.685, 7.02], [4.264, 9.705, 7.02], [0.0, 8.701, 7.02], [-4.264, 7.697, 7.02], [5.482, 13.721, 7.02], [1.218, 12.717, 7.02], [-3.046, 11.713, 7.02], [2.436, 16.733, 7.02], [-1.827, 15.729, 7.02], [-0.609, 19.745, 7.02]]}}, {"contact_thickness": "12 planes", "contact_strains": [0.036, -0.0141], "area_A2": 206.71, "weight": 0.5, "values": {"electron_barrier_eV": 0.883, "hole_barrier_eV": 1.254, "work_function_of_slab_underside_eV": 4.425, "vacuum_level_change_on_adding_sheet_eV": -0.404, "rigid_work_of_separation_J_per_m2": 1.152, "spacing_between_outer_planes_A": 2.425}, "largest_force_eV_per_A": 0.039, "structure_from_learned_potential": {"cell_A": [[7.919, 13.052, 0.0], [-7.919, 13.052, 0.0], [0.0, 0.0, 31.396]], "symbols": ["Sn", "Sn", "S", "S", "Sn", "Sn", "S", "S", "Sn", "Sn", "S", "S", "Sn", "Sn", "S", "S", "Sn", "Sn", "S", "S", "Sn", "Sn", "S", "S", "Sn", "Sn", "S", "S", "Sn", "Sn", "S", "S", "Sn", "Sn", "S", "S", "Sn", "Sn", "S", "S", "Sn", "Sn", "S", "S", "Sn", "Sn", "S", "S", "Al", "Al", "Al", "Al", "Al", "Al", "Al", "Al", "Al", "Al", "Al", "Al", "Al", "Au", "Au", "Au", "Au", "Au", "Au", "Au", "Au", "Au", "Au", "Au", "Au", "Au", "Al", "Al", "Al", "Al", "Al", "Al", "Al", "Al", "Al", "Al", "Al", "Al", "Al", "Al", "Al", "Al", "Al", "Al", "Al", "Al", "Al", "Al", "Al", "Al", "Al", "Al", "Au", "Au", "Au", "Au", "Au", "Au", "Au", "Au", "Au", "Au", "Au", "Au", "Au", "Al", "Al", "Al", "Al", "Al", "Al", "Al", "Al", "Al", "Al", "Al", "Al", "Al", "Al", "Al", "Al", "Al", "Al", "Al", "Al", "Al", "Al", "Al", "Al", "Al", "Al", "Au", "Au", "Au", "Au", "Au", "Au", "Au", "Au", "Au", "Au", "Au", "Au", "Au", "Al", "Al", "Al", "Al", "Al", "Al", "Al", "Al", "Al", "Al", "Al", "Al", "Al", "Al", "Al", "Al", "Al", "Al", "Al", "Al", "Al", "Al", "Al", "Al", "Al", "Al", "Au", "Au", "Au", "Au", "Au", "Au", "Au", "Au", "Au", "Au", "Au", "Au", "Au", "Al", "Al", "Al", "Al", "Al", "Al", "Al", "Al", "Al", "Al", "Al", "Al", "Al"], "positions_A": [[-3.603, 25.742, 21.452], [-1.5, 27.734, 24.268], [-3.502, 26.042, 24.002], [-1.5, 27.942, 21.69], [-3.684, 29.741, 21.169], [-1.637, 32.325, 23.789], [-3.484, 30.388, 23.598], [-1.748, 32.769, 21.1], [-4.112, 34.011, 20.952], [-1.628, 36.479, 23.98], [-3.532, 34.744, 23.75], [-1.576, 37.096, 21.166], [0.248, 16.607, 21.147], [2.224, 18.967, 23.755], [0.354, 17.117, 23.69], [2.329, 18.593, 21.06], [0.063, 20.986, 20.592], [2.322, 23.228, 23.86], [0.38, 21.49, 23.444], [2.468, 23.932, 21.156], [0.371, 25.702, 21.275], [2.37, 27.589, 24.316], [0.415, 25.882, 23.846], [2.226, 27.942, 21.761], [0.372, 29.663, 21.194], [2.37, 32.538, 23.537], [0.364, 30.63, 23.482], [2.258, 32.956, 20.878], [0.292, 34.7, 21.017], [2.391, 36.409, 24.24], [0.332, 34.734, 23.848], [2.356, 36.933, 21.695], [0.584, 38.878, 21.216], [2.355, 40.834, 24.396], [0.385, 39.145, 24.052], [2.502, 41.02, 21.795], [4.399, 25.781, 21.108], [6.25, 27.664, 24.368], [4.279, 25.884, 23.756], [6.16, 28.035, 21.81], [4.221, 29.663, 21.128], [6.193, 32.03, 23.711], [4.116, 30.467, 23.59], [6.432, 31.837, 21.037], [4.852, 34.998, 20.828], [6.433, 36.219, 24.27], [4.387, 34.669, 23.767], [6.269, 37.066, 21.761], [-0.058, 0.048, 18.586], [1.164, 4.066, 18.572], [2.428, 7.966, 18.728], [-1.815, 7.016, 18.719], [3.623, 12.126, 18.714], [-0.792, 11.036, 18.774], [-5.018, 10.198, 18.823], [4.84, 16.15, 18.539], [0.571, 15.178, 18.647], [-3.709, 14.065, 18.611], [1.832, 19.12, 18.733], [-2.41, 18.155, 18.806], [-1.258, 22.15, 18.474], [-1.234, 4.715, 17.874], [0.016, 8.715, 18.041], [1.144, 12.72, 18.143], [-3.12, 11.695, 17.9], [2.424, 16.769, 17.891], [-1.858, 15.757, 18.004], [-6.11, 14.741, 17.969], [-4.246, 7.791, 18.069], [-0.554, 19.765, 17.877], [3.088, 5.658, 17.913], [0.546, 23.798, 17.9], [4.202, 9.724, 18.058], [5.448, 13.767, 17.944], [-0.602, 2.342, 17.125], [0.64, 6.385, 17.133], [1.806, 10.392, 17.18], [-2.398, 9.352, 17.143], [2.995, 14.358, 17.151], [-1.23, 13.373, 17.167], [-5.513, 12.383, 17.121], [4.253, 18.486, 17.141], [-0.016, 17.4, 17.117], [-4.238, 16.365, 17.125], [1.3, 21.454, 17.121], [-3.032, 20.401, 17.13], [6.02, 11.403, 17.126], [0.609, 23.761, 15.347], [-6.091, 14.725, 15.347], [3.046, 5.689, 15.347], [-1.218, 4.685, 15.347], [4.264, 9.705, 15.347], [0.0, 8.701, 15.347], [-4.264, 7.697, 15.347], [5.482, 13.721, 15.347], [1.218, 12.717, 15.347], [-3.046, 11.713, 15.347], [2.436, 16.733, 15.347], [-1.827, 15.729, 15.347], [-0.609, 19.745, 15.347], [-0.609, 2.343, 14.53], [0.609, 6.359, 14.53], [1.827, 10.375, 14.53], [-2.436, 9.371, 14.53], [3.046, 14.39, 14.53], [-1.218, 13.387, 14.53], [-5.482, 12.383, 14.53], [4.264, 18.406, 14.53], [0.0, 17.402, 14.53], [-4.264, 16.398, 14.53], [1.218, 21.418, 14.53], [-3.046, 20.414, 14.53], [6.091, 11.379, 14.53], [0.0, 0.0, 13.656], [1.218, 4.016, 13.656], [2.436, 8.032, 13.656], [-1.827, 7.028, 13.656], [3.655, 12.048, 13.656], [-0.609, 11.044, 13.656], [-4.873, 10.04, 13.656], [4.873, 16.064, 13.656], [0.609, 15.06, 13.656], [-3.655, 14.056, 13.656], [1.827, 19.076, 13.656], [-2.436, 18.072, 13.656], [-1.218, 22.088, 13.656], [1.218, 21.418, 11.926], [-5.482, 12.383, 11.926], [-4.264, 16.398, 11.926], [-0.609, 2.343, 11.926], [-3.046, 20.414, 11.926], [0.609, 6.359, 11.926], [4.264, 18.406, 11.926], [6.091, 11.379, 11.926], [1.827, 10.375, 11.926], [-2.436, 9.371, 11.926], [3.046, 14.39, 11.926], [-1.218, 13.387, 11.926], [0.0, 17.402, 11.926], [0.0, 0.0, 11.061], [1.218, 4.016, 11.061], [2.436, 8.032, 11.061], [-1.827, 7.028, 11.061], [3.655, 12.048, 11.061], [-0.609, 11.044, 11.061], [-4.873, 10.04, 11.061], [4.873, 16.064, 11.061], [0.609, 15.06, 11.061], [-3.655, 14.056, 11.061], [1.827, 19.076, 11.061], [-2.436, 18.072, 11.061], [-1.218, 22.088, 11.061], [0.609, 23.761, 10.2], [-6.091, 14.725, 10.2], [3.046, 5.689, 10.2], [-1.218, 4.685, 10.2], [4.264, 9.705, 10.2], [0.0, 8.701, 10.2], [-4.264, 7.697, 10.2], [5.482, 13.721, 10.2], [1.218, 12.717, 10.2], [-3.046, 11.713, 10.2], [2.436, 16.733, 10.2], [-1.827, 15.729, 10.2], [-0.609, 19.745, 10.2], [1.827, 19.076, 8.472], [-4.873, 10.04, 8.472], [-3.655, 14.056, 8.472], [0.0, 0.0, 8.472], [-2.436, 18.072, 8.472], [1.218, 4.016, 8.472], [4.873, 16.064, 8.472], [-1.218, 22.088, 8.472], [2.436, 8.032, 8.472], [-1.827, 7.028, 8.472], [3.655, 12.048, 8.472], [-0.609, 11.044, 8.472], [0.609, 15.06, 8.472], [0.609, 23.761, 7.572], [-6.091, 14.725, 7.572], [3.046, 5.689, 7.572], [-1.218, 4.685, 7.572], [4.264, 9.705, 7.572], [0.0, 8.701, 7.572], [-4.264, 7.697, 7.572], [5.482, 13.721, 7.572], [1.218, 12.717, 7.572], [-3.046, 11.713, 7.572], [2.436, 16.733, 7.572], [-1.827, 15.729, 7.572], [-0.609, 19.745, 7.572], [1.218, 21.418, 7.0], [-5.482, 12.383, 7.0], [-4.264, 16.398, 7.0], [-0.609, 2.343, 7.0], [-3.046, 20.414, 7.0], [0.609, 6.359, 7.0], [4.264, 18.406, 7.0], [6.091, 11.379, 7.0], [1.827, 10.375, 7.0], [-2.436, 9.371, 7.0], [3.046, 14.39, 7.0], [-1.218, 13.387, 7.0], [0.0, 17.402, 7.0]]}, "structure_after_dft": {"cell_A": [[7.919, 13.052, 0.0], [-7.919, 13.052, 0.0], [0.0, 0.0, 31.396]], "symbols": ["Sn", "Sn", "S", "S", "Sn", "Sn", "S", "S", "Sn", "Sn", "S", "S", "Sn", "Sn", "S", "S", "Sn", "Sn", "S", "S", "Sn", "Sn", "S", "S", "Sn", "Sn", "S", "S", "Sn", "Sn", "S", "S", "Sn", "Sn", "S", "S", "Sn", "Sn", "S", "S", "Sn", "Sn", "S", "S", "Sn", "Sn", "S", "S", "Al", "Al", "Al", "Al", "Al", "Al", "Al", "Al", "Al", "Al", "Al", "Al", "Al", "Au", "Au", "Au", "Au", "Au", "Au", "Au", "Au", "Au", "Au", "Au", "Au", "Au", "Al", "Al", "Al", "Al", "Al", "Al", "Al", "Al", "Al", "Al", "Al", "Al", "Al", "Al", "Al", "Al", "Al", "Al", "Al", "Al", "Al", "Al", "Al", "Al", "Al", "Al", "Au", "Au", "Au", "Au", "Au", "Au", "Au", "Au", "Au", "Au", "Au", "Au", "Au", "Al", "Al", "Al", "Al", "Al", "Al", "Al", "Al", "Al", "Al", "Al", "Al", "Al", "Al", "Al", "Al", "Al", "Al", "Al", "Al", "Al", "Al", "Al", "Al", "Al", "Al", "Au", "Au", "Au", "Au", "Au", "Au", "Au", "Au", "Au", "Au", "Au", "Au", "Au", "Al", "Al", "Al", "Al", "Al", "Al", "Al", "Al", "Al", "Al", "Al", "Al", "Al", "Al", "Al", "Al", "Al", "Al", "Al", "Al", "Al", "Al", "Al", "Al", "Al", "Al", "Au", "Au", "Au", "Au", "Au", "Au", "Au", "Au", "Au", "Au", "Au", "Au", "Au", "Al", "Al", "Al", "Al", "Al", "Al", "Al", "Al", "Al", "Al", "Al", "Al", "Al"], "positions_A": [[-3.704, 25.687, 21.394], [-1.531, 27.69, 24.21], [-3.532, 26.0, 23.956], [-1.5, 27.934, 21.636], [-3.662, 29.77, 21.143], [-1.652, 32.335, 23.823], [-3.538, 30.395, 23.609], [-1.785, 32.702, 21.095], [-4.199, 33.967, 20.923], [-1.658, 36.48, 23.984], [-3.547, 34.741, 23.7], [-1.551, 37.108, 21.159], [0.174, 16.595, 21.074], [2.218, 18.911, 23.746], [0.309, 17.113, 23.65], [2.303, 18.568, 21.023], [0.254, 21.18, 20.594], [2.312, 23.237, 23.81], [0.331, 21.523, 23.337], [2.493, 23.933, 21.132], [0.34, 25.702, 21.26], [2.331, 27.569, 24.3], [0.384, 25.841, 23.861], [2.183, 27.921, 21.759], [0.35, 29.68, 21.176], [2.355, 32.495, 23.618], [0.351, 30.638, 23.478], [2.249, 33.007, 20.946], [0.234, 34.647, 21.031], [2.342, 36.394, 24.211], [0.266, 34.724, 23.844], [2.246, 36.958, 21.682], [0.505, 38.919, 21.287], [2.37, 40.839, 24.316], [0.358, 39.146, 24.006], [2.539, 41.002, 21.732], [4.392, 25.804, 21.128], [6.226, 27.692, 24.34], [4.272, 25.874, 23.784], [6.098, 28.042, 21.798], [4.135, 29.687, 21.081], [6.21, 32.007, 23.598], [4.113, 30.48, 23.562], [6.462, 31.785, 20.918], [4.933, 34.879, 20.796], [6.361, 36.249, 24.196], [4.316, 34.698, 23.684], [6.21, 37.057, 21.699], [-0.042, 0.029, 18.537], [1.198, 4.051, 18.552], [2.43, 7.944, 18.767], [-1.824, 6.993, 18.738], [3.623, 12.087, 18.654], [-0.78, 11.029, 18.773], [-5.001, 10.179, 18.799], [4.852, 16.13, 18.5], [0.583, 15.135, 18.599], [-3.707, 14.057, 18.602], [1.839, 19.096, 18.712], [-2.392, 18.13, 18.734], [-1.237, 22.133, 18.463], [-1.214, 4.711, 17.842], [0.012, 8.696, 18.023], [1.154, 12.695, 18.034], [-3.105, 11.691, 17.865], [2.43, 16.76, 17.856], [-1.847, 15.733, 17.942], [-6.098, 14.73, 17.913], [-4.234, 7.776, 18.018], [-0.547, 19.754, 17.833], [3.104, 5.656, 17.875], [0.567, 23.766, 17.867], [4.207, 9.689, 18.009], [5.456, 13.747, 17.894], [-0.586, 2.332, 17.142], [0.659, 6.372, 17.148], [1.815, 10.342, 17.193], [-2.379, 9.336, 17.156], [3.008, 14.354, 17.172], [-1.224, 13.35, 17.164], [-5.5, 12.366, 17.126], [4.267, 18.469, 17.155], [0.003, 17.384, 17.12], [-4.227, 16.357, 17.136], [1.322, 21.429, 17.134], [-3.02, 20.386, 17.128], [6.043, 11.379, 17.138], [0.609, 23.761, 15.329], [-6.091, 14.725, 15.329], [3.046, 5.689, 15.329], [-1.218, 4.685, 15.329], [4.264, 9.705, 15.329], [0.0, 8.701, 15.329], [-4.264, 7.697, 15.329], [5.482, 13.721, 15.329], [1.218, 12.717, 15.329], [-3.046, 11.713, 15.329], [2.436, 16.733, 15.329], [-1.827, 15.729, 15.329], [-0.609, 19.745, 15.329], [-0.609, 2.343, 14.528], [0.609, 6.359, 14.528], [1.827, 10.375, 14.528], [-2.436, 9.371, 14.528], [3.046, 14.39, 14.528], [-1.218, 13.387, 14.528], [-5.482, 12.383, 14.528], [4.264, 18.406, 14.528], [0.0, 17.402, 14.528], [-4.264, 16.398, 14.528], [1.218, 21.418, 14.528], [-3.046, 20.414, 14.528], [6.091, 11.379, 14.528], [0.0, 0.0, 13.694], [1.218, 4.016, 13.694], [2.436, 8.032, 13.694], [-1.827, 7.028, 13.694], [3.655, 12.048, 13.694], [-0.609, 11.044, 13.694], [-4.873, 10.04, 13.694], [4.873, 16.064, 13.694], [0.609, 15.06, 13.694], [-3.655, 14.056, 13.694], [1.827, 19.076, 13.694], [-2.436, 18.072, 13.694], [-1.218, 22.088, 13.694], [1.218, 21.418, 11.919], [-5.482, 12.383, 11.919], [-4.264, 16.398, 11.919], [-0.609, 2.343, 11.919], [-3.046, 20.414, 11.919], [0.609, 6.359, 11.919], [4.264, 18.406, 11.919], [6.091, 11.379, 11.919], [1.827, 10.375, 11.919], [-2.436, 9.371, 11.919], [3.046, 14.39, 11.919], [-1.218, 13.387, 11.919], [0.0, 17.402, 11.919], [0.0, 0.0, 11.102], [1.218, 4.016, 11.102], [2.436, 8.032, 11.102], [-1.827, 7.028, 11.102], [3.655, 12.048, 11.102], [-0.609, 11.044, 11.102], [-4.873, 10.04, 11.102], [4.873, 16.064, 11.102], [0.609, 15.06, 11.102], [-3.655, 14.056, 11.102], [1.827, 19.076, 11.102], [-2.436, 18.072, 11.102], [-1.218, 22.088, 11.102], [0.609, 23.761, 10.245], [-6.091, 14.725, 10.245], [3.046, 5.689, 10.245], [-1.218, 4.685, 10.245], [4.264, 9.705, 10.245], [0.0, 8.701, 10.245], [-4.264, 7.697, 10.245], [5.482, 13.721, 10.245], [1.218, 12.717, 10.245], [-3.046, 11.713, 10.245], [2.436, 16.733, 10.245], [-1.827, 15.729, 10.245], [-0.609, 19.745, 10.245], [1.827, 19.076, 8.476], [-4.873, 10.04, 8.476], [-3.655, 14.056, 8.476], [0.0, 0.0, 8.476], [-2.436, 18.072, 8.476], [1.218, 4.016, 8.476], [4.873, 16.064, 8.476], [-1.218, 22.088, 8.476], [2.436, 8.032, 8.476], [-1.827, 7.028, 8.476], [3.655, 12.048, 8.476], [-0.609, 11.044, 8.476], [0.609, 15.06, 8.476], [0.609, 23.761, 7.661], [-6.091, 14.725, 7.661], [3.046, 5.689, 7.661], [-1.218, 4.685, 7.661], [4.264, 9.705, 7.661], [0.0, 8.701, 7.661], [-4.264, 7.697, 7.661], [5.482, 13.721, 7.661], [1.218, 12.717, 7.661], [-3.046, 11.713, 7.661], [2.436, 16.733, 7.661], [-1.827, 15.729, 7.661], [-0.609, 19.745, 7.661], [1.218, 21.418, 6.99], [-5.482, 12.383, 6.99], [-4.264, 16.398, 6.99], [-0.609, 2.343, 6.99], [-3.046, 20.414, 6.99], [0.609, 6.359, 6.99], [4.264, 18.406, 6.99], [6.091, 11.379, 6.99], [1.827, 10.375, 6.99], [-2.436, 9.371, 6.99], [3.046, 14.39, 6.99], [-1.218, 13.387, 6.99], [0.0, 17.402, 6.99]]}}], "notes_on_the_results": {"notes": ["in the first cell, the atoms of the sheet's lowest plane lie from 1.78 to 2.76 Å over the contact's top plane, and the barriers are means over places that differ by up to 0.43 eV", "in the second cell, the atoms of the sheet's lowest plane lie from 1.94 to 2.75 Å over the contact's top plane, and the barriers are means over places that differ by up to 0.36 eV", "a bond in the sheet has changed by over 10%, so the barriers only say where the free sheet's edges would lie"]}, "run_times": ["starting structure from the learned potential PET-MAD, 2 runs (165 to 204 atoms): 160 to 190 s each on 16 vCPUs (AMD EPYC).", "r²SCAN+rVV10 relaxation in our DFT code, 2 runs (165 to 204 atoms): 2,606 to 5,264 s each on 60 vCPUs (AMD EPYC).", "r²SCAN+rVV10 single point in our DFT code, 2 runs (165 to 204 atoms): 201 to 311 s each on 60 vCPUs (AMD EPYC).", "r²SCAN+rVV10 single points on the whole and its two parts in our DFT code, 2 runs (165 to 204 atoms): 430 to 444 s each on 60 vCPUs (AMD EPYC).", "single point in r²SCAN+rVV10, in our DFT code, 2 runs (117 to 156 atoms): 55 to 82 s each on 32 vCPUs (AMD EPYC)."]}